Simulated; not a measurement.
{"formula": "Cs5OBrCl2", "space_group": "Immm", "property": "band gap", "method": {"name": "HSE06, without phonons or spin–orbit coupling, but for the values that name the coupling", "program": "dft", "known_error": "In our tests on 150 semiconductors to which it gave 1 to 4 eV, HSE06 missed the measured gap by 0.3 eV on average, and was up to about 1 eV too narrow in ionic ones."}, "notes": ["Coordinates of k are in the reciprocal axes of the conventional cell."], "structure": {"cell": {"a": 5.543, "b": 7.87, "c": 16.663}, "sites": [["Cs", "2a", 0, 0, 0], ["Cs", "8l", 0, 0.2548, 0.3761], ["O", "2b", 0, 0.5, 0.5], ["Br", "2d", 0.5, 0, 0.5], ["Cl", "4i", 0, 0, 0.203]], "relaxed_in": "r²SCAN+rVV10", "starting_structure": "a calculated one from the Alexandria database"}, "values": {"band_gap_eV": 1.95, "gap_type": "direct", "valence_top_at": "Γ", "conduction_bottom_at": "Γ", "least_direct_gap_eV": 1.95, "band_gap_with_spin_orbit_eV": 1.96}, "ground_state": {"method": "r²SCAN+rVV10", "program": "dft", "energy_above_hull_meV_per_atom": 62, "band_gap_eV": 1.05, "magnetic_order": "none"}, "notes_on_the_results": {"notes": ["The valence bands are as high at the zone-boundary point k = (0, 0.5, 0.5), to within 0.01 eV.", "The gap with spin–orbit coupling is HSE06's, plus the 0.01 eV that the coupling adds to the gap in r²SCAN on this structure."]}, "run_times": {"this_property": ["HSE06 single point with band energies (9 atoms, 48 k-points, bands at 1 k-point): 16 s on 16 vCPUs (Intel Xeon).", "r²SCAN single point, 2 runs (9 atoms): 9 s (24 k-points) and 17 s (120 k-points) on 4 vCPUs (Intel Xeon).", "r²SCAN single point with band energies, 2 runs (9 atoms, 24 k-points): 7 s (bands at 16 k-points) and 28 s (bands at 46 k-points) on 4 vCPUs.", "r²SCAN+SOC single point with band energies (9 atoms, 24 k-points, with a search for the band edges over many further k-points): 14 s on 16 vCPUs (Intel Xeon).", "Together these used 12 vCPU-minutes.", "Of these, the runs added for a study of the band edges with spin–orbit coupling (methods run: r²SCAN, r²SCAN+SOC) used 7.8 vCPU-minutes.", "A calculation may also rest on runs that weren't added for it."]}}